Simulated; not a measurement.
{"formula": "La4Pd12Au", "space_group": "Im-3m", "property": "relaxed structure and formation energy", "method": {"name": "r²SCAN", "program": "dft", "known_error": "On alloys and other crystals with few anions or none in our tests, it missed measured formation enthalpies by 0.05 eV per atom and volumes by 1.5% on average. Its competing phases and elements may have used any of our builds. Put on one zero, their energies agreed within 0.13 meV per atom in nine of ten, but about one magnetic run in fifty ended in another state."}, "notes": ["A learned potential took the relaxation's first steps, and DFT finished it. No distortion of lower symmetry was looked for, except any that an order of spins or orbitals brings, so the crystal may be unstable against one.", "The values with spin–orbit coupling rest on a further run, with no atom moved. All the others leave it out.", "The hull is built from a list of measured and predicted phases of these elements, in the same method. Most of those were relaxed by a learned potential and then loosely by DFT, which in a few left the potential's cell as it was.", "In our tests the cohesive energies of 22 transition metals missed by 0.4 eV per atom on average, and a compound carries its elements' errors in proportion.", "The states at the Fermi level are averaged over about 0.1 eV.", "A label such as Pd1 counts that element's sites, in the structure's order.", "The formation energy is relative to double hcp La, fcc Pd (ferromagnetic in r²SCAN, unlike the real metal; the moments lower that metal by about 10 meV per Pd atom) and fcc Au.", "Our list of phases has no other structure of this formula, so none was compared."], "structure": {"cell": {"a": 8.662}, "sites": [["La", "8c", 0.25, 0.25, 0.25], ["Pd", "12d", 0.25, 0, 0.5], ["Pd", "12e", 0.3048, 0, 0], ["Au", "2a", 0, 0, 0]], "relaxed_in": "r²SCAN", "before_relaxation": {"source": "a calculated one from the Alexandria database", "space_group": "Im-3m", "cell": {"a": 8.725}, "sites": [["La", "8c", 0.25, 0.25, 0.25], ["Pd", "12d", 0.25, 0, 0.5], ["Pd", "12e", 0.3047, 0, 0], ["Au", "2a", 0, 0, 0]]}}, "values": {"formation_energy_eV_per_atom": -0.799, "energy_above_hull_meV_per_atom": 0, "cohesive_energy_eV_per_atom": 4.82, "band_gap_eV": 0.0, "states_at_fermi_level_per_eV_per_atom": 0.25, "unenhanced_sommerfeld_coefficient_mJ_per_K2_per_mol_of_atoms": 0.59, "density_g_per_cm3": 10.37, "volume_Å3_per_atom": 19.12, "magnetic_order": "none", "formation_energy_with_spin_orbit_eV_per_atom": -0.798, "band_gap_with_spin_orbit_eV": 0.0, "states_at_fermi_level_with_spin_orbit_per_eV_per_atom": 0.25, "dimensions_of_bonding": 3, "is_polar": false, "nearest_neighbours_Å": {"Pd–Au": 2.64, "Pd–Pd": 2.75, "La–Pd": 3.06}, "neighbours": {"La": "12 Pd (6 at 3.06 and 6 at 3.10 Å) [distorted cuboctahedron]", "Pd1": "8 Pd (4 at 2.75 and 4 at 3.06 Å) and 4 La at 3.06 Å [cuboctahedron]", "Pd2": "1 Au at 2.64 Å, 4 Pd at 2.75 Å and 4 La at 3.10 Å", "Au": "6 Pd at 2.64 Å [octahedron]"}, "shortest_distances_of_other_pairs_Å": {"La–Au": 3.75}, "lowest_mixture_of_other_formulas": [{"formula": "LaPd3", "space_group": "Pm-3m", "share_of_atoms": 0.824, "formation_energy_eV_per_atom": -0.82, "structure_is_from": "the Materials Project"}, {"formula": "La2Pd7Au3", "space_group": "Pmm2", "share_of_atoms": 0.118, "formation_energy_eV_per_atom": -0.656, "structure_is_from": "our own calculations"}, {"formula": "LaPd2Au3", "space_group": "Imm2", "share_of_atoms": 0.059, "formation_energy_eV_per_atom": -0.694, "structure_is_by_analogy": true}], "energy_above_that_mixture_meV_per_atom": -6}, "notes_on_the_results": {"notes": ["The relaxed crystal is itself among the listed phases, one from Alexandria.", "No lower state came from starting with parallel spins."]}, "run_times": {"relaxation_and_ground_state": ["The learned potential PET-MAD, first guess at the structure, which DFT may not use (17 atoms): 10 s on 4 vCPUs (Intel Xeon).", "r²SCAN single point, 5 runs (17 atoms): from 8 s (5×5×5 k-mesh, light settings) to 15 s (7×7×7 k-mesh) on 4 vCPUs (AMD EPYC), summing to 59 s.", "r²SCAN relaxation (17 atoms, 5×5×5 k-mesh, 4 steps): 9 s on 16 vCPUs (AMD EPYC).", "r²SCAN single point with band energies (17 atoms, 6×6×6 k-mesh, bands at 47 k-points): 24 s on 16 vCPUs (AMD EPYC).", "r²SCAN single point with density of states (17 atoms, 4×4×4 k-mesh, 8×8×8 k-mesh for the density of states): 16 s on 4 vCPUs (AMD EPYC).", "r²SCAN+SOC single point with density of states (17 atoms, 4×4×4 k-mesh, 8×8×8 k-mesh for the density of states): 34 s on 16 vCPUs (AMD EPYC).", "Together these used 24 vCPU-minutes."]}}